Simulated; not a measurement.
{"series": "elimination from an adsorbed fragment, as the reaction changes (crystal: InN; face: (0001); cover of the other sites: H; site: two neighbouring top atoms)", "what_changes": "the reaction", "about": "These values are gathered from the members' own records, and the series may have further members that aren't given here. A pair of members is compared in the methods that have both. The methods disagree on it if two put it in opposite orders, each by more than any stated margin, and it's otherwise too close to tell if one is within that margin. Signs are counted likewise. A percentage is null where the mean size is within the margin. Agreement between methods doesn't show that they're right.", "quantities": [{"quantity": "the barrier from the lowest earlier minimum on the surface to the saddle, in eV", "methods_and_checks": ["Plane-wave PAW DFT on slabs in the DFT code, with no zero-point terms. A learned potential proposed the structures, r²SCAN+rVV10 converged them, and any other method is a single point on those. This sort of step hasn't been checked against measurements. Where 17 of our saddles' energies from the gas were set against experiments, mostly for small molecules on silicon and metals, r²SCAN+rVV10 was off by 0.38 eV on average (70% of their mean size), and too low in 16. On the same structures the error was 0.30 eV (55%) in rev-vdW-DF2, 0.28 eV (51%) in RPBE. RPBE has no dispersion term, so can put a state that dispersion binds, as it does a large adsorbed molecule, far too high. The methods' agreement is therefore also counted without it."], "members": [{"member": "CH₃* + H* → CH₂* + H₂(g), at two neighbouring top atoms (In–CH₃ and In–H), with one top atom in four uncovered", "r²SCAN+rVV10": 2.16, "HSE06-D3(BJ)": 2.3, "rev-vdW-DF2": 2.11, "RPBE": 2.26, "ωB97M-V": 2.49}, {"member": "NH₂* + H* → NH* + H₂(g), at two neighbouring top atoms (In–NH₂ and In–H), with one top atom in four uncovered", "note": "Its own record lists a doubt.", "r²SCAN+rVV10": 1.78, "HSE06-D3(BJ)": 1.91, "rev-vdW-DF2": 1.68, "RPBE": 1.69}, {"member": "OH* + H* → O* + H₂(g), at two neighbouring top atoms (In–OH and In–H), with one top atom in four uncovered", "note": "Its own record lists a doubt.", "r²SCAN+rVV10": 1.32, "HSE06-D3(BJ)": 1.47, "rev-vdW-DF2": 1.24, "RPBE": 1.28, "ωB97M-V": 1.62}], "agreement": {"margin": 0.03, "all methods but RPBE": {"on_each_member's_sign": {"agree": 3, "disagree": 0}, "on_each_pair's_order": {"agree": 3, "disagree": 0}}, "all methods": {"on_each_member's_sign": {"agree": 3, "disagree": 0}, "on_each_pair's_order": {"agree": 3, "disagree": 0}}, "HSE06-D3(BJ) against r²SCAN+rVV10": {"on_each_member's_sign": {"agree": 3, "disagree": 0}, "on_each_pair's_order": {"agree": 3, "disagree": 0}, "mean_difference": 0.14, "mean_absolute_difference_as_percent_of_the_mean_size": 8.0, "mean_absolute_difference_in_changes_between_members_as_percent_of_their_mean_size": 2.4}, "rev-vdW-DF2 against r²SCAN+rVV10": {"on_each_member's_sign": {"agree": 3, "disagree": 0}, "on_each_pair's_order": {"agree": 3, "disagree": 0}, "mean_difference": -0.0767, "mean_absolute_difference_as_percent_of_the_mean_size": 4.4, "mean_absolute_difference_in_changes_between_members_as_percent_of_their_mean_size": 6.0}, "ωB97M-V against r²SCAN+rVV10": {"on_each_member's_sign": {"agree": 2, "disagree": 0}, "on_each_pair's_order": {"agree": 1, "disagree": 0}, "mean_difference": 0.315, "mean_absolute_difference_as_percent_of_the_mean_size": 18.1, "mean_absolute_difference_in_changes_between_members_as_percent_of_their_mean_size": 3.6}, "RPBE against r²SCAN+rVV10": {"on_each_member's_sign": {"agree": 3, "disagree": 0}, "on_each_pair's_order": {"agree": 3, "disagree": 0}, "mean_difference": -0.01, "mean_absolute_difference_as_percent_of_the_mean_size": 4.4, "mean_absolute_difference_in_changes_between_members_as_percent_of_their_mean_size": 22.6}}}, {"quantity": "the largest rise on the whole way from the reactants to the products, any desorption included, in eV", "methods_and_checks": ["Plane-wave PAW DFT on slabs in the DFT code, with no zero-point terms. A learned potential proposed the structures, r²SCAN+rVV10 converged them, and any other method is a single point on those. This sort of step hasn't been checked against measurements. Where 17 of our saddles' energies from the gas were set against experiments, mostly for small molecules on silicon and metals, r²SCAN+rVV10 was off by 0.38 eV on average (70% of their mean size), and too low in 16. On the same structures the error was 0.30 eV (55%) in rev-vdW-DF2, 0.28 eV (51%) in RPBE. RPBE has no dispersion term, so can put a state that dispersion binds, as it does a large adsorbed molecule, far too high. The methods' agreement is therefore also counted without it."], "members": [{"member": "CH₃* + H* → CH₂* + H₂(g), at two neighbouring top atoms (In–CH₃ and In–H), with one top atom in four uncovered", "r²SCAN+rVV10": 2.16, "HSE06-D3(BJ)": 2.3, "rev-vdW-DF2": 2.11, "RPBE": 2.26, "ωB97M-V": 2.49}, {"member": "NH₂* + H* → NH* + H₂(g), at two neighbouring top atoms (In–NH₂ and In–H), with one top atom in four uncovered", "note": "Its own record lists a doubt.", "r²SCAN+rVV10": 1.78, "HSE06-D3(BJ)": 1.91, "rev-vdW-DF2": 1.68, "RPBE": 1.69}, {"member": "OH* + H* → O* + H₂(g), at two neighbouring top atoms (In–OH and In–H), with one top atom in four uncovered", "note": "Its own record lists a doubt.", "r²SCAN+rVV10": 1.32, "HSE06-D3(BJ)": 1.47, "rev-vdW-DF2": 1.24, "RPBE": 1.28, "ωB97M-V": 1.62}], "agreement": {"margin": 0.03, "all methods but RPBE": {"on_each_member's_sign": {"agree": 3, "disagree": 0}, "on_each_pair's_order": {"agree": 3, "disagree": 0}}, "all methods": {"on_each_member's_sign": {"agree": 3, "disagree": 0}, "on_each_pair's_order": {"agree": 3, "disagree": 0}}, "HSE06-D3(BJ) against r²SCAN+rVV10": {"on_each_member's_sign": {"agree": 3, "disagree": 0}, "on_each_pair's_order": {"agree": 3, "disagree": 0}, "mean_difference": 0.14, "mean_absolute_difference_as_percent_of_the_mean_size": 8.0, "mean_absolute_difference_in_changes_between_members_as_percent_of_their_mean_size": 2.4}, "rev-vdW-DF2 against r²SCAN+rVV10": {"on_each_member's_sign": {"agree": 3, "disagree": 0}, "on_each_pair's_order": {"agree": 3, "disagree": 0}, "mean_difference": -0.0767, "mean_absolute_difference_as_percent_of_the_mean_size": 4.4, "mean_absolute_difference_in_changes_between_members_as_percent_of_their_mean_size": 6.0}, "ωB97M-V against r²SCAN+rVV10": {"on_each_member's_sign": {"agree": 2, "disagree": 0}, "on_each_pair's_order": {"agree": 1, "disagree": 0}, "mean_difference": 0.315, "mean_absolute_difference_as_percent_of_the_mean_size": 18.1, "mean_absolute_difference_in_changes_between_members_as_percent_of_their_mean_size": 3.6}, "RPBE against r²SCAN+rVV10": {"on_each_member's_sign": {"agree": 3, "disagree": 0}, "on_each_pair's_order": {"agree": 3, "disagree": 0}, "mean_difference": -0.01, "mean_absolute_difference_as_percent_of_the_mean_size": 4.4, "mean_absolute_difference_in_changes_between_members_as_percent_of_their_mean_size": 22.6}}}, {"quantity": "the reaction energy, in eV", "methods_and_checks": ["Plane-wave PAW DFT on slabs in the DFT code, with no zero-point terms. A learned potential proposed the structures, r²SCAN+rVV10 converged them, and any other method is a single point on those. This sort of step hasn't been checked against measurements. Where 17 of our saddles' energies from the gas were set against experiments, mostly for small molecules on silicon and metals, r²SCAN+rVV10 was off by 0.38 eV on average (70% of their mean size), and too low in 16. On the same structures the error was 0.30 eV (55%) in rev-vdW-DF2, 0.28 eV (51%) in RPBE. RPBE has no dispersion term, so can put a state that dispersion binds, as it does a large adsorbed molecule, far too high. The methods' agreement is therefore also counted without it."], "members": [{"member": "CH₃* + H* → CH₂* + H₂(g), at two neighbouring top atoms (In–CH₃ and In–H), with one top atom in four uncovered", "r²SCAN+rVV10": 1.53, "HSE06-D3(BJ)": 1.66, "rev-vdW-DF2": 1.38, "RPBE": 1.29, "ωB97M-V": 1.69}, {"member": "NH₂* + H* → NH* + H₂(g), at two neighbouring top atoms (In–NH₂ and In–H), with one top atom in four uncovered", "note": "Its own record lists a doubt.", "r²SCAN+rVV10": 1.24, "HSE06-D3(BJ)": 1.4, "rev-vdW-DF2": 1.08, "RPBE": 0.92}, {"member": "OH* + H* → O* + H₂(g), at two neighbouring top atoms (In–OH and In–H), with one top atom in four uncovered", "note": "Its own record lists a doubt.", "r²SCAN+rVV10": 1.07, "HSE06-D3(BJ)": 1.25, "rev-vdW-DF2": 0.9, "RPBE": 0.73, "ωB97M-V": 1.32}], "agreement": {"margin": 0.03, "all methods but RPBE": {"on_each_member's_sign": {"agree": 3, "disagree": 0}, "on_each_pair's_order": {"agree": 3, "disagree": 0}}, "all methods": {"on_each_member's_sign": {"agree": 3, "disagree": 0}, "on_each_pair's_order": {"agree": 3, "disagree": 0}}, "HSE06-D3(BJ) against r²SCAN+rVV10": {"on_each_member's_sign": {"agree": 3, "disagree": 0}, "on_each_pair's_order": {"agree": 3, "disagree": 0}, "mean_difference": 0.157, "mean_absolute_difference_as_percent_of_the_mean_size": 12.2, "mean_absolute_difference_in_changes_between_members_as_percent_of_their_mean_size": 10.9}, "rev-vdW-DF2 against r²SCAN+rVV10": {"on_each_member's_sign": {"agree": 3, "disagree": 0}, "on_each_pair's_order": {"agree": 3, "disagree": 0}, "mean_difference": -0.16, "mean_absolute_difference_as_percent_of_the_mean_size": 12.5, "mean_absolute_difference_in_changes_between_members_as_percent_of_their_mean_size": 4.3}, "ωB97M-V against r²SCAN+rVV10": {"on_each_member's_sign": {"agree": 2, "disagree": 0}, "on_each_pair's_order": {"agree": 1, "disagree": 0}, "mean_difference": 0.205, "mean_absolute_difference_as_percent_of_the_mean_size": 15.8, "mean_absolute_difference_in_changes_between_members_as_percent_of_their_mean_size": 19.6}, "RPBE against r²SCAN+rVV10": {"on_each_member's_sign": {"agree": 3, "disagree": 0}, "on_each_pair's_order": {"agree": 3, "disagree": 0}, "mean_difference": -0.3, "mean_absolute_difference_as_percent_of_the_mean_size": 23.4, "mean_absolute_difference_in_changes_between_members_as_percent_of_their_mean_size": 21.7}}}]}